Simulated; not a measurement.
{"material": "amorphous La₇₄Al₂₀Zr₆ oxide", "nominal_atomic_percent": {"Al": 7.91, "La": 29.25, "O": 60.47, "Zr": 2.37}, "how_its_cells_were_made": "The learned potential PET-MAD-S 1.6 cooled 6 melts of about 101 atoms (starting temperature 3700 to 4200 K) at 81 to 92 K/ps, with its pressure corrected to DFT's, to 45% of their starting temperature, and then to 300 K in a few ps. VASP, in r²SCAN+rVV10 without spin, then relaxed each glass's atoms and volume at 0 K. Springs kept the hot anions from pairing. So fast a quench leaves more disorder than a real glass has, and the composition may really crystallise or unmix.", "cell": "Number 1 of 6. One cell's values scatter about the glass's.", "atoms_in_the_cell": {"Al": 8, "La": 30, "O": 61, "Zr": 2}, "structure": {"method": "A learned potential's quench, last relaxed in r²SCAN+rVV10 by our DFT code.", "cubic_cell_side_angstrom": 11.69, "positions_angstrom": {"Al": [[6.75, 4.57, 7.16], [11.27, 5.64, 9.38], [5.32, 1.48, 10.66], [7.79, 10.67, 7.08], [3.39, 10.53, 5.04], [9.46, 5.39, 6.88], [1.04, 3.04, 9.76], [8.17, 0.1, 9.63]], "La": [[7.79, 10.04, 0.47], [11.18, 8.54, 10.75], [9.78, 4.72, 0.42], [2.07, 1.52, 6.42], [7.69, 7.01, 9.66], [7.89, 3.06, 9.67], [5.8, 4.87, 0.57], [7.92, 5.36, 3.79], [9.64, 2.24, 5.98], [11.59, 4.04, 3.54], [8.17, 1.91, 2.45], [5.42, 8.03, 2.59], [4.53, 0.01, 2.16], [4.11, 4.36, 8.91], [11.43, 11.35, 4.1], [7.81, 10.17, 4.15], [5.9, 1.93, 5.49], [11.15, 11.42, 8.49], [2.53, 11.47, 10.5], [10.35, 8.32, 6.66], [2.13, 8.29, 8.22], [4.76, 10.72, 7.88], [10.26, 8.01, 2.56], [4.1, 4.77, 4.05], [2.01, 5.9, 0.18], [1.34, 5.05, 6.58], [2.12, 7.84, 4.46], [10.94, 0.74, 0.5], [5.34, 7.37, 6.59], [1.98, 9.41, 1.37]], "O": [[0.49, 3.07, 5.58], [1.85, 3.29, 8.2], [10.99, 5.55, 7.68], [1.91, 11.43, 4.84], [7.86, 0.31, 5.89], [6.38, 10.26, 2.31], [9.05, 1.28, 8.65], [9.31, 8.4, 0.52], [4.41, 0.78, 9.35], [0.44, 10.53, 11.59], [11.28, 0.52, 6.35], [5.98, 1.38, 3.18], [9.39, 2.43, 0.16], [2.43, 3.54, 10.78], [6.7, 9.49, 6.3], [9.21, 11.19, 2.07], [2.21, 11.02, 8.29], [3.66, 9.8, 3.44], [3.49, 7.52, 1.23], [8.57, 6.86, 7.2], [4.14, 6.07, 10.7], [11.63, 9.11, 8.5], [11.34, 4.07, 10.11], [3.41, 9.18, 6.21], [1.06, 6.49, 9.72], [8.45, 4.1, 7.49], [5.98, 3.09, 7.69], [2.37, 8.79, 10.58], [7.0, 0.82, 10.81], [0.86, 7.5, 6.27], [9.95, 6.5, 10.12], [7.74, 5.11, 10.84], [5.66, 3.2, 10.53], [9.98, 9.53, 4.63], [10.12, 5.68, 2.53], [3.63, 3.98, 1.78], [4.14, 1.39, 0.28], [9.42, 10.95, 10.54], [3.67, 2.99, 5.51], [10.38, 1.85, 3.53], [4.7, 8.55, 8.93], [7.84, 4.1, 1.78], [0.6, 9.24, 3.2], [0.72, 3.7, 1.3], [6.22, 5.16, 5.61], [0.64, 1.37, 10.18], [5.81, 5.73, 2.66], [4.44, 0.05, 5.75], [6.32, 7.96, 11.58], [1.78, 5.48, 4.2], [9.36, 10.14, 7.57], [4.33, 7.1, 4.5], [7.81, 7.88, 3.41], [7.89, 2.94, 4.58], [9.92, 4.94, 5.26], [7.02, 10.93, 8.64], [1.78, 0.81, 1.52], [6.19, 5.75, 8.34], [4.27, 10.11, 0.25], [0.48, 7.51, 0.95], [3.37, 6.07, 7.34]], "Zr": [[4.37, 8.22, 10.94], [2.44, 2.65, 0.93]]}}, "density": {"method": "The volume that VASP's r²SCAN+rVV10 gave after the learned potential's quench.", "known_error": "It was 4% from the measured density (root mean square) in 45 oxide glasses and dense films.", "g_per_cm3": 5.76}, "thermal_conductivity": {"method": "Calculated by the harmonic theory of Allen and Feldman, in r²SCAN+rVV10 without spin, by our plane-wave PAW DFT code. That relaxed the cell's atoms again at its volume, to 0.003 eV/Å, and found its force constants by perturbation theory, at 500 eV and Γ. They were interpolated to 4×4×4 wavevectors, with the long-ranged forces of the Born charges. A mode's diffusivity sums its couplings to the others by the heat flux, and we gave that sum's delta function a Gaussian's standard deviation of 0.88 meV, which is four spacings of the lower half of the modes. The modes have Bose–Einstein statistics, and the structure is frozen at every temperature. Anharmonicity, the long free paths of sound waves, any electrons' heat and a film's interfaces are left out.", "known_error": "It usually reads low, and it failed its check on films. For about 55 bulk oxide glasses at room temperature, it gave a median 0.8 of the measured value, and 0.65 to 1.1 for eight in ten. About a quarter of those were measured as diffusivities, which we multiplied by our own heat capacities. For 19 oxide and nitride films the median was 0.8 too, but that range was 0.5 to 1.6, and it predicted the changes between one laboratory's films no better than assuming none. In–Zn and In–Ga–Zn oxides read 0.45 to 0.75, and no oxide of Hf or Zr could be checked. Other temperatures are nearly unchecked, and the cold values can be much lower still, as Si₃N₄'s was at 100 K.", "at_300_k_w_per_m_k": 0.724, "along_x_y_and_z_at_300_k_w_per_m_k": [0.772, 0.674, 0.727], "by_temperature_w_per_m_k": {"100 K": 0.419, "150 K": 0.55, "200 K": 0.634, "250 K": 0.688, "300 K": 0.724, "400 K": 0.766, "500 K": 0.788, "600 K": 0.801}}, "dielectric_response": {"method": "Perturbation theory in r²SCAN+rVV10 by our DFT code, on a shifted 2×2×2 mesh, with the ions' part from the harmonic modes at Γ. One soft mode can dominate that part in a cell.", "known_error": "These weren't themselves checked against measurements. In 356 oxide cells both constants were a median 2% above those of a method in VASP, whose static constant erred by about 25% against measured oxides. That one was 1.6 to 1.8 times too high for five of nine films with much La or Zr, and only 0.4 to 0.6 of the four highest measured constants, those of Nb₂O₅, SrTa₂O₆, LaLuO₃ and a bismuth borate.", "electronic_dielectric_constant": 4.05, "static_dielectric_constant": 24.9, "mean_born_charges_e": {"Al": 2.63, "La": 4.04, "O": -2.49, "Zr": 4.66}}, "run_times": ["r²SCAN+rVV10 relaxation, perturbation theory with a field and Allen–Feldman sums in our DFT code (101 atoms): 827 s on 16 vCPUs (AMD EPYC)."]}